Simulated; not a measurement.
{"formula": "NaAg2ZnBr6", "space_group": "C2/c", "property": "relaxed structure and formation energy", "method": {"name": "r²SCAN+rVV10", "program": "dft", "known_error": "On compounds with a large volume per atom in our tests, it missed measured formation enthalpies by 0.06 eV per atom and volumes by 1.7% on average. Its competing phases and elements may have used any of our builds. Put on one zero, their energies agreed within 0.13 meV per atom in nine of ten, but about one magnetic run in fifty ended in another state."}, "notes": ["The hull is built from a list of measured and predicted phases of these elements, in the same method. Most of those were relaxed by a learned potential and then loosely by DFT, which in a few left the potential's cell as it was.", "In our tests the cohesive energies of 22 transition metals missed by 0.4 eV per atom on average, and a compound carries its elements' errors in proportion.", "The states at the Fermi level are averaged over about 0.1 eV.", "A label such as Br1 counts that element's sites, in the structure's order.", "The formation energy is relative to bcc Na, fcc Ag, hcp Zn and solid Br₂.", "Our list of phases has no other structure of this formula, so none was compared.", "Without a U, r²SCAN+rVV10 can turn an insulating oxide or halide with moments into a metal.", "r²SCAN+rVV10 can give a metal moments that are too large, or that the real one lacks, and can choose the wrong order."], "caution": "Some of these results are doubtful; see the notes after them.", "values": {"formation_energy_eV_per_atom": -0.79, "energy_above_hull_meV_per_atom": 59, "cohesive_energy_eV_per_atom": 2.59, "band_gap_eV": 0.0, "states_at_fermi_level_per_eV_per_atom": 0.38, "unenhanced_sommerfeld_coefficient_mJ_per_K2_per_mol_of_atoms": 0.89, "density_g_per_cm3": 4.71, "volume_Å3_per_atom": 27.65, "magnetic_order": "ferromagnetic", "kind_of_order_is_decided_in_this_method": false, "net_moment_μB_per_formula_unit": 1.0, "dimensions_of_bonding": 3, "is_polar": false, "nearest_neighbours_Å": {"Zn–Br": 2.38, "Ag–Br": 2.65, "Na–Br": 2.77}, "neighbours": {"Na": "6 Br (2 at 2.77, 2 at 3.01 and 2 at 3.11 Å) [NaBr₆ octahedron, uneven bonds, angles 74 to 104°]", "Ag": "6 Br (4 at 2.65 to 2.74 and 2 at 3.20 to 3.32 Å) [AgBr₆ octahedron, uneven bonds, angles 84 to 94°]", "Zn": "4 Br (2 at 2.38 and 2 at 2.46 Å) [ZnBr₄, with angles of 98, 101, 109 and 135°]", "Br1": "1 Zn at 2.38 Å, 1 Ag at 2.69 Å (Zn–Br–Ag 110°) and 1 Na at 3.01 Å", "Br2": "4 Ag (2 at 2.65, 1 at 3.20 and 1 at 3.32 Å, the nearest two 86° apart)", "Br3": "1 Zn at 2.46 Å, 1 Ag at 2.74 Å and 2 Na at 2.77 and 3.11 Å"}, "shortest_distances_of_other_pairs_Å": {"Na–Zn": 3.51, "Ag–Ag": 3.62}, "lowest_mixture_of_other_formulas": [{"formula": "Ag3Br4", "space_group": "C2/m", "share_of_atoms": 0.467, "formation_energy_eV_per_atom": -0.397, "structure_is_by_analogy": true}, {"formula": "Na2ZnBr4", "space_group": "Pnma", "share_of_atoms": 0.35, "formation_energy_eV_per_atom": -1.464, "structure_is_from": "the Materials Project"}, {"formula": "ZnBr2", "space_group": "I4_1/acd", "share_of_atoms": 0.15, "formation_energy_eV_per_atom": -1.011, "structure_is_from": "the Materials Project"}, {"formula": "Br2", "share_of_atoms": 0.033}], "energy_above_that_mixture_meV_per_atom": 59}, "structure": {"cell": {"a": 12.327, "b": 15.172, "c": 6.515, "beta": 114.82}, "sites": [["Na", "4e", 0, 0.0922, 0.25], ["Ag", "8f", 0.1149, 0.4159, 0.0905], ["Zn", "4e", 0, 0.8217, 0.25], ["Br", "8f", 0.1201, 0.239, 0.112], ["Br", "8f", 0.1218, 0.4098, 0.6048], ["Br", "8f", 0.1406, 0.072, 0.7086]], "relaxed_in": "r²SCAN+rVV10", "before_relaxation": {"source": "a calculated one from the Alexandria database", "space_group": "C2/c", "cell": {"a": 12.592, "b": 15.339, "c": 7.155, "beta": 115.91}, "sites": [["Na", "4e", 0, 0.0978, 0.25], ["Ag", "8f", 0.1211, 0.4136, 0.1441], ["Zn", "4e", 0, 0.8244, 0.25], ["Br", "8f", 0.1148, 0.2365, 0.0902], ["Br", "8f", 0.1176, 0.4153, 0.5553], ["Br", "8f", 0.1359, 0.0711, 0.6951]]}}, "notes_on_the_results": {"notes": ["DFT reaches this structure both by itself and after a learned potential has taken the relaxation's first steps. No distortion of lower symmetry was looked for, except any that an order of spins or orbitals brings, so the crystal may be unstable against one.", "Through its 6 Br, Na shares edges with 2 Na and 3 Zn, and corners with 6 Ag. Through its 6 Br, Ag shares edges with 5 Ag, and corners with 3 Na, 2 Ag (Ag–Br–Ag 176°) and 2 Zn. Through its 4 Br, Zn shares edges with 3 Na, and corners with 4 Ag.", "The magnetic order is undecided, since the lowest states are too close to rank with confidence."]}, "run_times": {"relaxation_and_ground_state": ["The learned potential PET-MAD, first guess at the structure, which DFT may not use (20 atoms): 12 s on 4 vCPUs (Intel Xeon).", "r²SCAN+rVV10 single point, 26 runs: from 6 s (20 atoms, 36 k-points, spin-polarised, light settings) to 95 s (40 atoms, 80 k-points, spin-polarised) on 16 vCPUs, summing to 10 min.", "r²SCAN+rVV10 relaxation, 3 runs (20 atoms, spin-polarised): from 15 s (36 k-points, 2 steps) to 62 s (72 k-points, 8 steps) on 16 vCPUs (Intel Xeon), summing to 1.9 min.", "r²SCAN+rVV10 single point with band energies, 2 runs (20 atoms, 160 k-points, spin-polarised): 57 s (bands at 23 k-points) and 1.7 min (bands at 154 k-points) on 16 vCPUs (Intel Xeon).", "Together these used 3.9 vCPU-hours."]}}